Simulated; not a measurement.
{"title": "Zr dissolved in HfC", "series": ["Guests in HfC, on the Hf site", "Zr in conducting carbides, on a metal's site"], "method": "Plane-wave PAW DFT in our DFT code, in a neutral periodic cell of the ideal crystal, of fixed size, at 0 K, with no zero-point energy or spin–orbit coupling. The learned potentials PET-MAD-S 1.6 and PET-OMat-S 1.0 proposed starting structures, and give none of the values. r²SCAN relaxed them with quicker settings: a 2×2×2 k-mesh, a smearing of 0.2 eV, coarser grids, larger cores for a host's late metals, and plane waves that fade out around 390 eV. r²SCAN's energies are single points at those structures, on a 5×5×5 mesh (interpolated from a coarser one) with that cutoff at 390 eV and a search for lower electronic and magnetic states, and are extrapolated from a smearing of 0.1 eV to none. PBEsol, RPBE and optB86b-vdW gave single points on the coarse mesh, with spin only where r²SCAN has moments and with those structures stretched to each one's own lattice, and take r²SCAN's correction for the mesh.", "definitions": "A solution energy is that of putting one guest atom in the crystal, and is positive where that costs energy. The guest comes from hexagonal close-packed Zr. A removed host atom goes to a reservoir at either of two limits. Each is where the host meets that pure element (hexagonal close-packed Hf; diamond) or, if that comes first, where the other element's vacancies cost nothing. Each method has its own limits, which are named as in r²SCAN. These are outer bounds, which ignore antisites, the host's other compounds and any that the guest would form. A relaxation volume is by how much the defect would swell a free crystal, from the cell's pressure. The strain energy is roughly what that swelling would take off the solution energy, and hasn't been taken off. A route's highest saddle includes the making of any vacancy, and so is its activation energy in equilibrium, along its easiest direction. Routes and sites that aren't listed aren't compared, and may be lower.", "known_errors": "These solution energies haven't been checked against measurements. In compounds, activation energies were on average 51% off the measured ones, and 9 of 10 were too high. That misses our mark for the values. In tests, a final mesh 1.6 times as dense moved 9 solution energies by 0.03 eV on average (0.9% of their size, and 0.06 eV at most). Cells of twice the size moved 15 solution energies by 0.05 eV on average (1.4% of their size, and 0.19 eV at most). VASP in our DFT code's place moved 9 solution energies by 0.01 eV on average (0.3% of their size, and 0.03 eV at most).", "doubts": ["Some of these results are doubtful; see the notes after them."], "host": {"name": "HfC", "structure": "rock salt", "space_group": "Fm-3m (225)", "r²SCAN lattice constants, Å": [4.641, 4.641, 4.641], "r²SCAN bulk modulus, GPa": 245, "supercell": "128 sites, at least 13.13 Å from their images", "formation energy, eV per atom": {"r²SCAN": -1.14, "PBEsol": -1.0, "RPBE": -0.97, "optB86b-vdW": -1.05}, "r²SCAN mean Bader charges, e": {"Hf": 2.07, "C": -2.07}, "r²SCAN chemical potentials, in eV from the pure elements'": {"Hf-rich (where C vacancies cost nothing)": {"Hf": -0.84, "C": -1.44}, "C-rich": {"Hf": -2.28, "C": 0.0}}}, "sites": {"on the Hf site": {"solution energy, eV": {"against pure Hf": {"r²SCAN": 0.18, "PBEsol": 0.16, "RPBE": 0.12, "optB86b-vdW": 0.14}, "Hf-rich (where C vacancies cost nothing)": {"r²SCAN": -0.66, "PBEsol": -0.63, "RPBE": -0.71, "optB86b-vdW": -0.54}, "C-rich": {"r²SCAN": -2.1, "PBEsol": -1.85, "RPBE": -1.83, "optB86b-vdW": -1.96}}, "agreement": "r²SCAN, PBEsol, RPBE and optB86b-vdW put its value against pure Hf from 0.12 to 0.18 eV, a spread of 33% of r²SCAN's value.", "in r²SCAN": {"guest's nearest atoms' distances, Å": {"C": [2.33, 2.33, 2.33, 2.34, 2.34, 2.34]}, "guest's Bader charge, e": 2.01, "guest's Bader volume, Å³": 11.2, "guest's moment, μB": 0.0, "relaxation volume, Å³": 1.1, "those distances in the perfect crystal, Å": {"C": [2.32, 2.32, 2.32, 2.32, 2.32, 2.32]}, "guest's distance from the site, Å": 0.0, "largest move of a host atom, Å": 0.01, "strain energy of the fixed cell, eV": 0.0, "atoms around the guest (x y z from it, Å)": "C 0.00 -2.33 0.00; C 0.00 0.00 2.33; C -2.33 0.00 0.00; C 2.34 0.00 0.00; C 0.00 0.00 -2.34; C 0.00 2.34 0.00; Hf -2.32 -2.32 0.00; Hf 0.00 -2.32 2.32; Hf -2.32 0.00 2.32; Hf 2.32 -2.32 0.00; Hf 0.00 -2.32 -2.32; Hf -2.32 0.00 -2.32; Hf 2.32 0.00 2.32; Hf 0.00 2.32 2.32; Hf 2.32 0.00 -2.32; Hf -2.32 2.32 0.00; Hf 0.00 2.32 -2.32; Hf 2.32 2.32 0.00"}}}, "compared": {"Hf-rich (where C vacancies cost nothing)": {"each route's highest saddle over the guest on its lowest site, eV": {"by Hf vacancies": {"r²SCAN": 13.21, "PBEsol": 13.04, "RPBE": 12.03, "optB86b-vdW": 13.12}}}, "C-rich": {"each route's highest saddle over the guest on its lowest site, eV": {"by Hf vacancies": {"r²SCAN": 11.77, "PBEsol": 11.82, "RPBE": 10.91, "optB86b-vdW": 11.7}}}}, "notes_on_the_results": {"doubts": ["The route by Hf vacancies has doubts, which its own record lists."]}, "run_times": ["r²SCAN relaxation of the perfect supercell, in our DFT code (128 atoms): 133 s on 16 vCPUs (AMD EPYC).", "r²SCAN single points at the full cutoff, on the fine mesh with a search for lower electronic states, and on the coarse mesh, in our DFT code (128 atoms): 695 s on 32 vCPUs (AMD EPYC).", "single points in PBEsol, RPBE, optB86b-vdW, in our DFT code (128 atoms): 339 s on 8 vCPUs (AMD EPYC).", "relaxations of a reference crystal or molecule in each functional, in our DFT code, 8 runs (2 to 8 atoms): 4 to 20 s each on 8 vCPUs (AMD EPYC).", "a search for single sites' forms with the learned potential PET-OMat-S 1.0, which only proposes structures (128 atoms): 40 s on 4 vCPUs (Intel Xeon).", "r²SCAN relaxations of one site, in our DFT code (128 atoms): 198 s on 8 vCPUs (AMD EPYC 9755).", "r²SCAN single points at the full cutoff, on the fine mesh with a search for lower electronic states, and on the coarse mesh, in our DFT code (128 atoms): 38 s on one H100.", "single points in PBEsol, RPBE, optB86b-vdW, in our DFT code (128 atoms): 11 s on one H100."]}